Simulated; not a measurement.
{"material": "amorphous Sn₀.₆Nb₀.₄O₁.₃₄N₀.₅₇ on Si", "family": "amorphous insulators on silicon, germanium and other cubic channels", "design": {"channel": "Si", "host": "Sn", "guest": "Nb", "share": 0.4, "nitrogen": 0.3}, "what": "one periodic stack of amorphous Sn₀.₆Nb₀.₄O₁.₃₄N₀.₅₇ and Si(001), with two interfaces", "formula": "Nb17Sn25N29O65Si88", "method": "A stack is periodic, with two abrupt interfaces on Si(001), and has no native oxide, interlayer, hydrogen or fixed charge. The insulator has just enough extra anions to take the electrons of the faces' cut bonds. The insulator was melted and quenched between the faces by the learned potential PET-MAD, with every mass set to 25 u, under restraints that keep the channel whole, its back bonds free of anions, the anions apart and the film unpolarised. Then r²SCAN relaxed it for up to about eight steps at one k-point, with the channel's inner planes held, and lined up the two sides by the potentials at their atoms. The insulator's edges are medians over 5 cells of the glass alone, which PET-MAD quenched and r²SCAN relaxed. They are from PBE0 with 1/ε∞ of exact exchange, in one snapshot of PET-MAD's zero-point and 300 K vibrations. The channel's edges are HSE06's at r²SCAN's lattice, with the valence edge raised as spin–orbit coupling raises r²SCAN's. The code is our DFT code, but for the channel's lattice and spin–orbit shift and the glass's ε∞, which are VASP's.", "check_against_measurements": {"summary": "This method failed its check, against internal photoemission from one group on 12 channels and photoemission from seven groups on silicon. Between channels, a change in the insulator's conduction edge over the channel's valence edge was 0.68 eV off (root mean square), where 0.5 was allowed and predicting no change gives 0.70. A change of insulator was 0.69 eV off for electrons, against 0.64, and 0.87 for holes, against 0.92. Without silica, both were about twice as far off as predicting no change. Against internal photoemission, the conduction edges of insulators other than silica lay 0.5 eV too low on silicon, on average, and 0.5 eV too high on germanium. Barriers for holes were 0.7 eV too high on average, and Al₂O₃'s and HfO₂'s on silicon 0.9 to 2.3 eV too high. Nine of the alloy channels weren't compared, SiGe among them. The channel's gap, which the barrier for electrons subtracts, is unchecked, as are the density, the permittivity and the bonds.", "properties": {}}, "caveats": ["The potential feels no long-range field, and it sets where the ions near the interface end up, and so the interface's dipole. Melting eight pairs again in r²SCAN moved their mean barriers by up to 0.7 eV, and the standard errors leave that out.", "A stack has a gap if r²SCAN gives it over 0.3 eV at its one k-point. The others are averaged in, and the mean is unsound if they are the majority.", "By our own rule, a cell is partly crystallised if its cations' strongest Bragg peak is over half a perfect crystal's. Glassy ones have 0.15 to 0.4 of it, and some lie between.", "The hybrid's gaps of these glasses can miss those of real films by about 2 eV either way. Silica's is 9.9 eV against a measured 8.9 (Afanas'ev and Stesmans, 2000)."], "this_stack": {"electron_barrier_ev": null, "hole_barrier_ev": null, "r2scan_gap_at_one_k_point_ev": 0.287}, "mean_of_all_stacks": {"electron_barrier_ev": null, "hole_barrier_ev": null, "percent_with_a_gap": 30.0}, "partly_crystallised": false, "strongest_bragg_peak_of_the_cations": 0.208, "mean_atom_of_the_channel_faces": {"bonds_to_insulator_anions": 2.062, "bonds_to_insulator_cations": 0.062, "bonds_along_the_face": 0.0, "share_with_under_four_bonds": 0.0}, "largest_force_left_ev_angstrom": 0.076, "quench_ps": 14.4, "structure_from_learned_potential": {"lattice_angstrom": [[10.88, 0.0, 0.0], [0.0, 10.88, 0.0], [0.0, 0.0, 33.043]], "sites_fractional": [["Si", 0.9792, 0.9828, 0.4161], ["Si", 0.2588, 0.268, 0.4153], ["Si", 0.9785, 0.4834, 0.4165], ["Si", 0.2728, 0.7802, 0.4066], ["Si", 0.4835, 0.9848, 0.4063], ["Si", 0.7699, 0.2782, 0.4127], ["Si", 0.4722, 0.4798, 0.4142], ["Si", 0.7729, 0.7694, 0.4126], ["Si", 0.12, 0.3765, 0.372], ["Si", 0.3713, 0.1339, 0.3703], ["Si", 0.1215, 0.8846, 0.3698], ["Si", 0.3758, 0.6247, 0.3698], ["Si", 0.6217, 0.3791, 0.3718], ["Si", 0.8736, 0.1265, 0.3729], ["Si", 0.6305, 0.8734, 0.369], ["Si", 0.877, 0.6234, 0.3713], ["Si", 0.9996, 0.2488, 0.3305], ["Si", 0.2499, 0.0052, 0.3291], ["Si", 0.0012, 0.7501, 0.33], ["Si", 0.2472, 0.4992, 0.3301], ["Si", 0.5018, 0.2523, 0.3296], ["Si", 0.7523, 0.0033, 0.3295], ["Si", 0.5025, 0.7483, 0.329], ["Si", 0.7483, 0.5022, 0.3302], ["Si", 0.125, 0.125, 0.2881], ["Si", 0.375, 0.375, 0.2881], ["Si", 0.125, 0.625, 0.2881], ["Si", 0.375, 0.875, 0.2881], ["Si", 0.625, 0.125, 0.2881], ["Si", 0.875, 0.375, 0.2881], ["Si", 0.625, 0.625, 0.2881], ["Si", 0.875, 0.875, 0.2881], ["Si", 0.0, 0.0, 0.2469], ["Si", 0.25, 0.25, 0.2469], ["Si", 0.0, 0.5, 0.2469], ["Si", 0.25, 0.75, 0.2469], ["Si", 0.5, 0.0, 0.2469], ["Si", 0.75, 0.25, 0.2469], ["Si", 0.5, 0.5, 0.2469], ["Si", 0.75, 0.75, 0.2469], ["Si", 0.125, 0.375, 0.2058], ["Si", 0.375, 0.125, 0.2058], ["Si", 0.125, 0.875, 0.2058], ["Si", 0.375, 0.625, 0.2058], ["Si", 0.625, 0.375, 0.2058], ["Si", 0.875, 0.125, 0.2058], ["Si", 0.625, 0.875, 0.2058], ["Si", 0.875, 0.625, 0.2058], ["Si", 0.0, 0.25, 0.1646], ["Si", 0.25, 0.0, 0.1646], ["Si", 0.0, 0.75, 0.1646], ["Si", 0.25, 0.5, 0.1646], ["Si", 0.5, 0.25, 0.1646], ["Si", 0.75, 0.0, 0.1646], ["Si", 0.5, 0.75, 0.1646], ["Si", 0.75, 0.5, 0.1646], ["Si", 0.125, 0.125, 0.1235], ["Si", 0.375, 0.375, 0.1235], ["Si", 0.125, 0.625, 0.1235], ["Si", 0.375, 0.875, 0.1235], ["Si", 0.625, 0.125, 0.1235], ["Si", 0.875, 0.375, 0.1235], ["Si", 0.625, 0.625, 0.1235], ["Si", 0.875, 0.875, 0.1235], ["Si", 0.0034, 0.9959, 0.0837], ["Si", 0.243, 0.2582, 0.0817], ["Si", 0.9942, 0.5121, 0.0774], ["Si", 0.2519, 0.7466, 0.0804], ["Si", 0.497, 0.003, 0.0825], ["Si", 0.7518, 0.2434, 0.0797], ["Si", 0.4995, 0.4996, 0.0818], ["Si", 0.7405, 0.7513, 0.0849], ["Si", 0.1141, 0.3758, 0.0365], ["Si", 0.381, 0.1387, 0.0438], ["Si", 0.1296, 0.879, 0.0414], ["Si", 0.3741, 0.6188, 0.0378], ["Si", 0.6201, 0.3711, 0.0406], ["Si", 0.8773, 0.1048, 0.04], ["Si", 0.6131, 0.8669, 0.0431], ["Si", 0.85, 0.6465, 0.0356], ["Si", 0.0139, 0.2136, 0.9964], ["Si", 0.2409, 0.0287, 0.0065], ["Si", 0.0126, 0.811, 0.9843], ["Si", 0.2751, 0.4671, 0.9969], ["Si", 0.4852, 0.2619, 0.9948], ["Si", 0.7855, 0.9245, 0.0065], ["Si", 0.5179, 0.7291, 0.9965], ["Si", 0.7169, 0.5126, 0.9977], ["Sn", 0.5155, 0.3621, 0.7314], ["Sn", 0.3717, 0.436, 0.4922], ["O", 0.485, 0.5094, 0.6211], ["O", 0.5413, 0.0314, 0.4486], ["O", 0.9862, 0.2375, 0.6113], ["O", 0.3237, 0.9424, 0.9766], ["Sn", 0.1206, 0.6735, 0.4926], ["Sn", 0.2876, 0.3669, 0.9174], ["O", 0.3066, 0.9995, 0.6793], ["Nb", 0.331, 0.8964, 0.9198], ["Nb", 0.0813, 0.2121, 0.8502], ["N", 0.9533, 0.4752, 0.6602], ["Sn", 0.064, 0.6107, 0.64], ["Nb", 0.6065, 0.6548, 0.4936], ["N", 0.2237, 0.3182, 0.6325], ["O", 0.7571, 0.6688, 0.8147], ["N", 0.7781, 0.1555, 0.7996], ["O", 0.0271, 0.0247, 0.4593], ["O", 0.1613, 0.2454, 0.9], ["Sn", 0.7779, 0.3309, 0.823], ["N", 0.4366, 0.2486, 0.6833], ["O", 0.6135, 0.1832, 0.7323], ["Sn", 0.6512, 0.8871, 0.9169], ["Sn", 0.1167, 0.3613, 0.5828], ["Nb", 0.8629, 0.3719, 0.6284], ["O", 0.7038, 0.3312, 0.5398], ["O", 0.9378, 0.3097, 0.86], ["N", 0.7087, 0.7149, 0.455], ["Nb", 0.0465, 0.0664, 0.9295], ["N", 0.88, 0.3728, 0.431], ["Sn", 0.7276, 0.5405, 0.7628], ["Sn", 0.209, 0.1527, 0.6578], ["N", 0.4323, 0.3325, 0.8802], ["Sn", 0.6287, 0.595, 0.6596], ["O", 0.7096, 0.2392, 0.4563], ["N", 0.2014, 0.2659, 0.5369], ["O", 0.983, 0.4686, 0.9278], ["N", 0.9896, 0.9245, 0.9503], ["O", 0.1439, 0.8524, 0.6079], ["Nb", 0.2518, 0.2176, 0.7695], ["O", 0.9798, 0.6727, 0.8756], ["Sn", 0.2258, 0.6688, 0.8236], ["N", 0.2393, 0.5232, 0.9496], ["O", 0.4589, 0.5496, 0.5409], ["N", 0.0608, 0.0397, 0.6641], ["N", 0.3588, 0.379, 0.4313], ["Nb", 0.3783, 0.3867, 0.6511], ["Nb", 0.7779, 0.1148, 0.7349], ["O", 0.0961, 0.2617, 0.7956], ["O", 0.0091, 0.0708, 0.868], ["O", 0.462, 0.3107, 0.5232], ["O", 0.284, 0.8568, 0.8143], ["Nb", 0.0923, 0.5848, 0.9149], ["O", 0.2528, 0.1261, 0.829], ["O", 0.4936, 0.7879, 0.9502], ["O", 0.2752, 0.7364, 0.9014], ["Nb", 0.8132, 0.3272, 0.4963], ["O", 0.5362, 0.1163, 0.834], ["O", 0.3802, 0.8807, 0.4165], ["O", 0.8667, 0.4503, 0.7867], ["O", 0.5105, 0.7973, 0.5044], ["O", 0.7363, 0.9502, 0.7656], ["O", 0.887, 0.9752, 0.5979], ["O", 0.7348, 0.9494, 0.8652], ["O", 0.6147, 0.6182, 0.9853], ["Sn", 0.1635, 0.8834, 0.6687], ["O", 0.9453, 0.2288, 0.5094], ["O", 0.9433, 0.4383, 0.5743], ["O", 0.7383, 0.9624, 0.9616], ["O", 0.1992, 0.2152, 0.7173], ["Nb", 0.3729, 0.9974, 0.8167], ["O", 0.7517, 0.4359, 0.9581], ["N", 0.9621, 0.7364, 0.5208], ["O", 0.4359, 0.7392, 0.7356], ["Nb", 0.8109, 0.6414, 0.8653], ["O", 0.0658, 0.692, 0.9616], ["Sn", 0.5718, 0.4204, 0.5718], ["O", 0.6897, 0.6111, 0.5446], ["O", 0.7053, 0.7199, 0.9022], ["O", 0.1896, 0.4954, 0.8755], ["Nb", 0.6818, 0.0211, 0.8172], ["O", 0.9364, 0.6988, 0.6026], ["Sn", 0.1022, 0.137, 0.5017], ["Sn", 0.2807, 0.6229, 0.7298], ["Nb", 0.5786, 0.8265, 0.7455], ["Nb", 0.5346, 0.9709, 0.5039], ["O", 0.109, 0.9924, 0.5412], ["Sn", 0.3136, 0.6368, 0.5675], ["Sn", 0.8719, 0.5968, 0.5507], ["O", 0.7787, 0.4757, 0.8726], ["O", 0.2068, 0.9993, 0.9078], ["Sn", 0.4575, 0.0804, 0.7087], ["N", 0.3707, 0.494, 0.6961], ["N", 0.3904, 0.0268, 0.5334], ["O", 0.9004, 0.2115, 0.7279], ["O", 0.5572, 0.2022, 0.9569], ["N", 0.1595, 0.7078, 0.6847], ["N", 0.3667, 0.3525, 0.7743], ["N", 0.6534, 0.4687, 0.7095], ["Sn", 0.9984, 0.8583, 0.568], ["O", 0.6995, 0.7098, 0.7381], ["O", 0.4026, 0.5929, 0.8385], ["Sn", 0.3627, 0.1945, 0.5617], ["O", 0.7163, 0.4631, 0.6123], ["O", 0.3862, 0.7959, 0.5943], ["O", 0.2304, 0.5336, 0.5132], ["O", 0.7902, 0.2246, 0.65], ["N", 0.6157, 0.4116, 0.7962], ["O", 0.7144, 0.2503, 0.8829], ["Sn", 0.8469, 0.3412, 0.9174], ["Sn", 0.5446, 0.1897, 0.8955], ["N", 0.3671, 0.074, 0.7625], ["N", 0.3653, 0.3474, 0.9774], ["O", 0.2183, 0.7366, 0.4481], ["O", 0.5663, 0.9363, 0.7022], ["N", 0.4393, 0.9372, 0.8743], ["N", 0.513, 0.535, 0.461], ["N", 0.9389, 0.2099, 0.9497], ["O", 0.533, 0.9058, 0.7958], ["N", 0.8724, 0.7845, 0.007], ["N", 0.2328, 0.7769, 0.5327], ["O", 0.8501, 0.4926, 0.4996], ["O", 0.8771, 0.8742, 0.4219], ["O", 0.4711, 0.286, 0.6003], ["O", 0.2013, 0.1962, 0.4529], ["Nb", 0.8995, 0.0818, 0.6421], ["O", 0.0497, 0.5565, 0.4509], ["Sn", 0.4268, 0.6126, 0.9068], ["N", 0.4993, 0.0002, 0.906], ["Sn", 0.4524, 0.4181, 0.8257], ["O", 0.667, 0.0103, 0.529], ["O", 0.8129, 0.0111, 0.6856], ["Nb", 0.2847, 0.9105, 0.5671], ["N", 0.1873, 0.5392, 0.5992], ["N", 0.1373, 0.1206, 0.9818], ["O", 0.2804, 0.0749, 0.603]]}, "structure_after_r2scan": {"lattice_angstrom": [[10.88, 0.0, 0.0], [0.0, 10.88, 0.0], [0.0, 0.0, 33.043]], "sites_fractional": [["Si", 0.9823, 0.9807, 0.4166], ["Si", 0.2637, 0.27, 0.4155], ["Si", 0.9834, 0.4811, 0.4168], ["Si", 0.275, 0.7819, 0.4091], ["Si", 0.4886, 0.983, 0.4063], ["Si", 0.7735, 0.2785, 0.414], ["Si", 0.4755, 0.4829, 0.4136], ["Si", 0.7785, 0.7664, 0.4134], ["Si", 0.1225, 0.3743, 0.3711], ["Si", 0.3747, 0.1331, 0.3704], ["Si", 0.1234, 0.8827, 0.3707], ["Si", 0.3749, 0.6267, 0.3707], ["Si", 0.6246, 0.3787, 0.3725], ["Si", 0.8752, 0.1255, 0.374], ["Si", 0.6336, 0.8695, 0.369], ["Si", 0.8798, 0.6219, 0.3708], ["Si", 0.9992, 0.2477, 0.3307], ["Si", 0.2504, 0.0048, 0.3298], ["Si", 0.0027, 0.7506, 0.3302], ["Si", 0.2482, 0.5004, 0.3303], ["Si", 0.5032, 0.2532, 0.3299], ["Si", 0.7534, 0.003, 0.3301], ["Si", 0.502, 0.748, 0.3294], ["Si", 0.7493, 0.5015, 0.3303], ["Si", 0.125, 0.125, 0.2881], ["Si", 0.375, 0.375, 0.2881], ["Si", 0.125, 0.625, 0.2881], ["Si", 0.375, 0.875, 0.2881], ["Si", 0.625, 0.125, 0.2881], ["Si", 0.875, 0.375, 0.2881], ["Si", 0.625, 0.625, 0.2881], ["Si", 0.875, 0.875, 0.2881], ["Si", 0.0, 0.0, 0.2469], ["Si", 0.25, 0.25, 0.2469], ["Si", 0.0, 0.5, 0.2469], ["Si", 0.25, 0.75, 0.2469], ["Si", 0.5, 0.0, 0.2469], ["Si", 0.75, 0.25, 0.2469], ["Si", 0.5, 0.5, 0.2469], ["Si", 0.75, 0.75, 0.2469], ["Si", 0.125, 0.375, 0.2058], ["Si", 0.375, 0.125, 0.2058], ["Si", 0.125, 0.875, 0.2058], ["Si", 0.375, 0.625, 0.2058], ["Si", 0.625, 0.375, 0.2058], ["Si", 0.875, 0.125, 0.2058], ["Si", 0.625, 0.875, 0.2058], ["Si", 0.875, 0.625, 0.2058], ["Si", 0.0, 0.25, 0.1646], ["Si", 0.25, 0.0, 0.1646], ["Si", 0.0, 0.75, 0.1646], ["Si", 0.25, 0.5, 0.1646], ["Si", 0.5, 0.25, 0.1646], ["Si", 0.75, 0.0, 0.1646], ["Si", 0.5, 0.75, 0.1646], ["Si", 0.75, 0.5, 0.1646], ["Si", 0.125, 0.125, 0.1235], ["Si", 0.375, 0.375, 0.1235], ["Si", 0.125, 0.625, 0.1235], ["Si", 0.375, 0.875, 0.1235], ["Si", 0.625, 0.125, 0.1235], ["Si", 0.875, 0.375, 0.1235], ["Si", 0.625, 0.625, 0.1235], ["Si", 0.875, 0.875, 0.1235], ["Si", 0.0036, 0.9982, 0.0839], ["Si", 0.2432, 0.2586, 0.0816], ["Si", 0.9958, 0.5112, 0.0777], ["Si", 0.2549, 0.7456, 0.0808], ["Si", 0.5008, 0.0003, 0.0827], ["Si", 0.7542, 0.2413, 0.0803], ["Si", 0.5004, 0.4989, 0.0819], ["Si", 0.7416, 0.7504, 0.0851], ["Si", 0.1175, 0.3781, 0.036], ["Si", 0.3858, 0.1395, 0.0455], ["Si", 0.1348, 0.8824, 0.0436], ["Si", 0.3782, 0.6204, 0.0376], ["Si", 0.624, 0.3695, 0.0418], ["Si", 0.8789, 0.106, 0.0395], ["Si", 0.6172, 0.8667, 0.0424], ["Si", 0.8568, 0.6472, 0.0371], ["Si", 0.0199, 0.2138, 0.9967], ["Si", 0.2477, 0.0297, 0.006], ["Si", 0.0246, 0.8128, 0.985], ["Si", 0.2813, 0.4688, 0.9973], ["Si", 0.4904, 0.2615, 0.9942], ["Si", 0.7923, 0.9246, 0.0074], ["Si", 0.5236, 0.7283, 0.996], ["Si", 0.7228, 0.5132, 0.9983], ["Sn", 0.5195, 0.3618, 0.7238], ["Sn", 0.381, 0.433, 0.4915], ["O", 0.5075, 0.5251, 0.6227], ["O", 0.5538, 0.0286, 0.4476], ["O", 0.9823, 0.227, 0.613], ["O", 0.3337, 0.941, 0.9791], ["Sn", 0.1234, 0.669, 0.493], ["Sn", 0.2998, 0.3724, 0.9171], ["O", 0.3338, 0.9924, 0.6809], ["Nb", 0.3435, 0.8975, 0.9209], ["Nb", 0.0991, 0.2151, 0.8502], ["N", 0.9783, 0.4689, 0.6652], ["Sn", 0.097, 0.5974, 0.6441], ["Nb", 0.6186, 0.6472, 0.4943], ["N", 0.221, 0.3116, 0.6346], ["O", 0.7766, 0.6768, 0.8173], ["N", 0.7831, 0.1701, 0.8008], ["O", 0.0337, 0.0201, 0.4599], ["O", 0.1743, 0.247, 0.9003], ["Sn", 0.7943, 0.3416, 0.8247], ["N", 0.4375, 0.2459, 0.678], ["O", 0.6294, 0.1953, 0.7297], ["Sn", 0.6651, 0.8972, 0.9152], ["Sn", 0.1233, 0.3458, 0.5844], ["Nb", 0.8805, 0.3618, 0.6386], ["O", 0.7071, 0.3339, 0.5403], ["O", 0.9536, 0.3108, 0.8608], ["N", 0.7223, 0.7038, 0.4562], ["Nb", 0.0555, 0.0671, 0.9279], ["N", 0.8829, 0.3741, 0.4324], ["Sn", 0.7362, 0.5457, 0.7652], ["Sn", 0.2471, 0.1508, 0.6604], ["N", 0.4405, 0.3333, 0.879], ["Sn", 0.6525, 0.601, 0.6614], ["O", 0.7172, 0.2357, 0.4578], ["N", 0.206, 0.2604, 0.5374], ["O", 0.9968, 0.4748, 0.9298], ["N", 0.0029, 0.9272, 0.9516], ["O", 0.1786, 0.8603, 0.6115], ["Nb", 0.2712, 0.2193, 0.7703], ["O", 0.9945, 0.684, 0.8792], ["Sn", 0.2297, 0.6742, 0.8179], ["N", 0.2558, 0.5278, 0.95], ["O", 0.4688, 0.5406, 0.5406], ["N", 0.0904, 0.0403, 0.6659], ["N", 0.3604, 0.3845, 0.4299], ["Nb", 0.3758, 0.405, 0.6446], ["Nb", 0.8043, 0.1173, 0.7291], ["O", 0.1282, 0.2858, 0.7995], ["O", 0.0223, 0.0717, 0.868], ["O", 0.4621, 0.2879, 0.5124], ["O", 0.3086, 0.8509, 0.8103], ["Nb", 0.1067, 0.5904, 0.9157], ["O", 0.2622, 0.1175, 0.8274], ["O", 0.4996, 0.7889, 0.9505], ["O", 0.284, 0.7418, 0.9021], ["Nb", 0.8215, 0.32, 0.4979], ["O", 0.5474, 0.1168, 0.8337], ["O", 0.3837, 0.8824, 0.4176], ["O", 0.8801, 0.4536, 0.7851], ["O", 0.5299, 0.793, 0.5053], ["O", 0.7553, 0.9647, 0.7619], ["O", 0.9277, 0.9558, 0.6005], ["O", 0.7481, 0.9617, 0.8651], ["O", 0.6189, 0.6153, 0.9857], ["Sn", 0.1876, 0.8814, 0.671], ["O", 0.9481, 0.2165, 0.5123], ["O", 0.9604, 0.4351, 0.5815], ["O", 0.7507, 0.9621, 0.9619], ["O", 0.213, 0.2103, 0.7197], ["Nb", 0.3926, 0.9948, 0.8156], ["O", 0.7646, 0.4343, 0.9603], ["N", 0.9638, 0.7306, 0.5215], ["O", 0.4711, 0.7384, 0.7317], ["Nb", 0.8268, 0.6508, 0.8678], ["O", 0.0842, 0.6928, 0.9653], ["Sn", 0.5981, 0.4407, 0.575], ["O", 0.703, 0.5948, 0.5479], ["O", 0.7205, 0.729, 0.905], ["O", 0.2005, 0.4969, 0.8775], ["Nb", 0.6998, 0.0317, 0.8148], ["O", 0.9839, 0.6843, 0.6032], ["Sn", 0.1094, 0.133, 0.5015], ["Sn", 0.3105, 0.628, 0.7305], ["Nb", 0.6077, 0.8336, 0.7432], ["Nb", 0.5516, 0.9683, 0.5026], ["O", 0.1338, 0.9919, 0.5414], ["Sn", 0.3235, 0.6342, 0.5661], ["Sn", 0.891, 0.5873, 0.5535], ["O", 0.8016, 0.4841, 0.8753], ["O", 0.2208, 0.0062, 0.9112], ["Sn", 0.4833, 0.0868, 0.7084], ["N", 0.3753, 0.4925, 0.6929], ["N", 0.4059, 0.0247, 0.5316], ["O", 0.9483, 0.1669, 0.7412], ["O", 0.5623, 0.2029, 0.9565], ["N", 0.179, 0.7066, 0.6882], ["N", 0.3899, 0.3539, 0.7717], ["N", 0.6572, 0.4806, 0.7118], ["Sn", 0.0387, 0.8412, 0.5677], ["O", 0.7299, 0.7148, 0.7394], ["O", 0.4029, 0.5929, 0.8357], ["Sn", 0.3765, 0.1974, 0.5571], ["O", 0.7351, 0.4497, 0.6195], ["O", 0.4118, 0.7958, 0.5857], ["O", 0.2398, 0.5323, 0.514], ["O", 0.8287, 0.221, 0.6705], ["N", 0.6367, 0.43, 0.8037], ["O", 0.7254, 0.2595, 0.8848], ["Sn", 0.8625, 0.3464, 0.9181], ["Sn", 0.5563, 0.192, 0.8938], ["N", 0.3902, 0.078, 0.7624], ["N", 0.3689, 0.3461, 0.9793], ["O", 0.2263, 0.7492, 0.4529], ["O", 0.5915, 0.9437, 0.6999], ["N", 0.4489, 0.937, 0.8744], ["N", 0.5193, 0.5364, 0.4607], ["N", 0.9509, 0.2122, 0.9497], ["O", 0.5546, 0.9065, 0.7935], ["N", 0.8853, 0.7861, 0.0092], ["N", 0.2172, 0.7687, 0.5397], ["O", 0.88, 0.4794, 0.5038], ["O", 0.8793, 0.8729, 0.4233], ["O", 0.4701, 0.3127, 0.5941], ["O", 0.2029, 0.2008, 0.4531], ["Nb", 0.9339, 0.0687, 0.6431], ["O", 0.0636, 0.5573, 0.4483], ["Sn", 0.4357, 0.6194, 0.9014], ["N", 0.5092, 0.0031, 0.9063], ["Sn", 0.4659, 0.4212, 0.8242], ["O", 0.6806, 0.016, 0.5279], ["O", 0.8428, 0.9968, 0.6853], ["Nb", 0.3061, 0.9182, 0.5674], ["N", 0.2358, 0.5202, 0.6067], ["N", 0.1439, 0.1224, 0.984], ["O", 0.3134, 0.0766, 0.6028]]}, "definitions": "The barrier for holes is the channel's valence edge less the insulator's, and that for electrons is the insulator's conduction edge less the channel's. By our own rule, the glass's valence edge passes over one filled level for every 20 anions, which in oxides usually puts it 0.2 to 0.7 eV under the highest, and with nitrogen can put it further. Its conduction edge passes over up to as many empty levels that are spread over fewer than ten atoms.", "notes_on_the_results": {"why_null": "Most of this design's stacks have no gap, so charge can cross their interfaces and pin the line-up. The mean barriers are left null, as are those of each stack with no gap."}, "run_times": ["r²SCAN and HSE06 on the channel's crystal in our DFT code (8 atoms): 26 s on 16 vCPUs (Intel Xeon).", "melt, quench and vibrations of the glass with PET-MAD, 6 runs (108 atoms): 4,852 to 5,040 s each on 4 vCPUs (AMD EPYC).", "r²SCAN relaxation of the glass in our DFT code, 5 runs (108 atoms): 619 to 843 s each on 16 vCPUs (AMD EPYC, Intel Xeon).", "levels of the glass in our DFT code, once with HSE06 and twice with dielectric-dependent PBE0, 5 runs (108 atoms): 309 to 1,122 s each on 16 vCPUs (AMD EPYC, Intel Xeon).", "r²SCAN relaxation of the glass in our DFT code, with no result: 568 s on 16 vCPUs (AMD EPYC).", "melt and quench of the insulator on the channel with PET-MAD, 10 runs (224 atoms): 521 to 1,847 s each on 16 vCPUs (AMD EPYC, Intel Xeon).", "r²SCAN relaxation of the stack in our DFT code, 10 runs (224 atoms): 160 to 383 s each on 16 vCPUs (AMD EPYC, Intel Xeon)."]}